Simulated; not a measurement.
{"formula": "SrRh4Zn8", "space_group": "I4/mmm", "property": "orbital make-up of the electronic states", "method": {"name": "r²SCAN, with Löwdin's projections of the states", "program": "our DFT code", "known_error": "In our tests on 61 crystals, our DFT code and VASP agreed within 0.05 eV on a centre and 1 point on a share nine times in ten, but another choice of orbitals often changes a share by 10 to 60% of itself, and typically moves a centre by 0.1 eV, or by 0.3 for an early metal's d and 0.7 for a metal's p."}, "notes": ["Our DFT code projects the states on free atoms' orbitals, made orthogonal by Löwdin's method, and our own script averages over energy, so counts and shares are approximate.", "A shell's centre is the mean energy of the middle 80% of its filled states, over all its element's atoms, and its marks are the means around their 10% and 90% points. Its count includes its share of the bonds, so a formally empty shell has one too.", "In our tests against measurement (in arXiv:1505.05245 and arXiv:2007.11150), r²SCAN put the d states of Zn and Cd 1.6 to 3.2 eV too high.", "Energies are from the Fermi level, and states are counted down to −12 eV, or −17 for Zn 3d. A shell may have gaps between its marks, so its centre is a mean and needn't be a level. Weight in a distant band can pull a mark far out, and the centre too.", "Densities of states are of both spins, and are converged to about 5%, except beside narrow peaks and in dips. Those at the Fermi level are averaged over about 0.1 eV, so beside a steep edge they take in its tail.", "The empty d shell of Sr is projected on for the shares, and not for the counts.", "The d shell of Sr is wide enough to take in part of the neighbours' states, so its weight at the Fermi level can be too high."], "caution": "Some of these results are doubtful; see the notes after them.", "values": {"filled_shells": {"Rh 4d": {"electrons_per_atom": 8.8, "centre_eV": -2.28, "lower_mark_eV": -4.5, "upper_mark_eV": -0.8}, "Zn 3d": {"electrons_per_atom": 10.0, "centre_eV": -7.35, "lower_mark_eV": -7.8, "upper_mark_eV": -6.9}}, "states_at_the_fermi_level_per_eV_per_atom": 0.34, "mean_states_per_eV_per_atom_in_ranges_from_the_fermi_level": {"−1.5 to 0 eV": 0.56, "−0.3 to 0 eV": 0.34, "0 to 0.3 eV": 0.3, "0 to 1.5 eV": 0.38}, "shares_at_the_fermi_level_percent": {"Rh 4d": 40, "Sr 4d": 10, "Zn 3d": 2, "the rest": 48}, "states_at_the_fermi_level_per_eV_per_atom_of_its_element": {"Sr 4d": 0.44, "Rh 4d": 0.44, "Zn 3d": 0.011}}, "structure": {"cell": {"a": 8.552, "c": 5.598}, "sites": [["Sr", "2a", 0, 0, 0], ["Rh", "8f", 0.25, 0.25, 0.25], ["Zn", "8i", 0.3381, 0, 0], ["Zn", "8j", 0.268, 0.5, 0]], "relaxed_in": "r²SCAN", "starting_structure": "a calculated one from the Alexandria database"}, "ground_state": {"method": "r²SCAN", "program": "our DFT code", "energy_above_hull_meV_per_atom": 31, "magnetic_order": "none"}, "notes_on_the_results": {"notes": ["Within 1.5 eV of the Fermi level the density of states, per eV and atom and averaged over about 0.1 eV, is highest (0.86) at the lower end of that range. Within 1.5 eV of the Fermi level it is lowest (0.28) at +0.20 eV.", "The rest of the states lies in shells that aren't named, such as most elements' outer s, or in no orbital, as between the atoms. At the Fermi level it is so large that the named shells are a poor description. Most metals' empty p shells aren't projected on, so their neighbours' counts and shares take in part of that weight."]}, "run_times": {"this_property": ["Our DFT code, r²SCAN single point with density of states, 2 runs (13 atoms, 8×8×8 k-mesh, 14×14×14 k-mesh for the density of states): 33 to 35 s each on 16 vCPUs (AMD EPYC).", "Of these, the runs added for the analysis of the shells (methods run: r²SCAN) used 8.8 vCPU-minutes.", "Of these, the runs added for the analysis of the Fermi level (methods run: r²SCAN) used 9.3 vCPU-minutes.", "A calculation may also rest on runs that weren't added for it."]}}